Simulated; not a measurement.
{"formula": "Ba6InGe2", "space_group": "Immm", "property": "electric field gradients and quadrupole couplings", "method": {"name": "r²SCAN", "program": "dft", "known_error": "In our tests on 74 crystals, none a known magnet or with a U, 83 quadrupole couplings lay typically 10% from the measured ones, but small ones can be far off, and in four salts with nearly degenerate d orbitals Fe's Mössbauer splittings were mostly 1.6 to 3 times too large."}, "notes": ["The gradients are for atoms at rest. Vzz is the tensor's principal value of largest size. A coupling is the size of eQVzz/h, for the isotope's tabulated quadrupole moment Q (Stone, IAEA, INDC(NDS)-0833, 2021). A site's number counts its element's sites in the structure's order.", "Spin–orbit coupling is left out, which can move the gradients at and beside In. In our tests it moved some heavy elements' by next to nothing, and Bi's in Bi₂Se₃ by over half.", "The gradients are those of the magnetic state, whose order, uneven filling of the orbitals or slight distortion can give a site a gradient or an asymmetry that the structure's symmetry forbids. Where it makes a site's atoms differ, the largest is given. An NQR line leaves out the hyperfine field of that order, which would split it."], "caution": "Some of these results are doubtful; see the notes after them.", "structure": {"cell": {"a": 11.118, "b": 11.759, "c": 11.896}, "sites": [["Ba", "8l", 0, 0.1891, 0.243], ["Ba", "8m", 0.3254, 0, 0.3389], ["Ba", "8n", 0.2812, 0.1729, 0], ["In", "2a", 0, 0, 0], ["In", "2c", 0.5, 0.5, 0], ["Ge", "4g", 0, 0.3211, 0], ["Ge", "4j", 0.5, 0, 0.1091]], "relaxed_in": "r²SCAN", "starting_structure": "a calculated one from the Alexandria database"}, "values": {"sites": {"Ba1": {"Vzz_1e21_V_per_m2": 11.5, "asymmetry": 0.89, "isotope": "137Ba", "quadrupole_coupling_size_MHz": 65.9, "highest_NQR_line_MHz": 37.1}, "Ba2": {"Vzz_1e21_V_per_m2": 1.72, "asymmetry": 0.01, "isotope": "137Ba", "quadrupole_coupling_size_MHz": 9.84, "highest_NQR_line_MHz": 4.92}, "Ba3": {"Vzz_1e21_V_per_m2": -16.0, "asymmetry": 0.17, "isotope": "137Ba", "quadrupole_coupling_size_MHz": 91.3, "highest_NQR_line_MHz": 45.9}, "In1": {"Vzz_1e21_V_per_m2": 15.8, "asymmetry": 0.24, "Vzz_axis": "along b (towards a neighbouring Ge)", "isotope": "115In", "quadrupole_coupling_size_MHz": 294, "highest_NQR_line_MHz": 48.8}, "In2": {"Vzz_1e21_V_per_m2": 8.85, "asymmetry": 0.4, "Vzz_axis": "along c", "isotope": "115In", "quadrupole_coupling_size_MHz": 165, "highest_NQR_line_MHz": 27.2}, "Ge1": {"Vzz_1e21_V_per_m2": 6.13, "asymmetry": 0.42, "isotope": "73Ge", "quadrupole_coupling_size_MHz": 29.0, "highest_NQR_line_MHz": 4.77}, "Ge2": {"Vzz_1e21_V_per_m2": 6.43, "asymmetry": 0.9, "isotope": "73Ge", "quadrupole_coupling_size_MHz": 30.5, "highest_NQR_line_MHz": 4.73}}}, "ground_state": {"method": "r²SCAN", "program": "dft", "energy_above_hull_meV_per_atom": 63, "magnetic_order": "ferromagnetic"}, "notes_on_the_results": {"notes": ["By Löwdin's projections, In1's p orbital along the axis of Vzz holds 0.54 electrons, and the two across it 0.85 each on average; In2's p orbital along the axis of Vzz holds 0.67 electrons, and the two across it 0.91 each on average. These counts move charge from anions to cations, so they compare only between sites with like neighbours, and to about 0.03 electron. In our tests such counts followed large changes of a gradient, but not always those of about 10%.", "At Ba1, Ba2, Ba3, Ge1 and Ge2, a coarser mesh of k-points may change the gradient by up to a quarter, or by 0.04 × 10²¹ V/m² where it is small.", "Where the asymmetry is near 1, Vzz's sign and axis say little.", "The remaining notes are on the crystal's structure and ground state.", "DFT often gives a metal weak moments that the real one lacks, so this one's may not be real."]}, "run_times": {"this_property": ["r²SCAN single point with electric field gradients, 2 runs (18 atoms, spin-polarised): 3.4 min (108 k-points) and 4.9 min (256 k-points) on 16 vCPUs (Intel Xeon).", "r²SCAN single point (18 atoms, 108 k-points, spin-polarised): 3.9 min on 16 vCPUs (Intel Xeon).", "Together these used 3.3 vCPU-hours."]}}